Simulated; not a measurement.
{"formula": "CaZn2N2", "space_group": "P-3m1", "property": "relaxed structure and ground state", "method": {"name": "B3LYP", "program": "dft", "in_general": "The crystal is relaxed with density functional theory in a plane-wave PAW code, using B3LYP, a hybrid functional that was fitted to molecules, with a fifth of exact exchange, with spin. DFT starts from a learned potential's guess (PET-MAD or PET-OMat) where that lies near the starting structure, and from the starting structure too where the guess goes far. A few collinear magnetic orders are tried wherever a moment survives, and the relaxation keeps the starting symmetry unless such an order lowers it. All this is at 0 K, for perfectly ordered crystals, without zero-point energy, spin–orbit coupling, a Hubbard U or long-range dispersion forces. Here r²SCAN relaxes each crystal first and searches its magnetic orders. B3LYP then relaxes it again on a coarser k-mesh, and its energy is corrected to the usual mesh by the change that r²SCAN shows between the two. In HSE06, where we tested it, that leaves an error of about 2 meV per atom in an insulator, and up to 20 in a metal. Where both functionals give a crystal no moments and a gap of over 0.15 eV, and r²SCAN shows that the coarser mesh displaces its structure, that is corrected in the same way."}, "values": {"volume_Å3_per_atom": 12.74, "density_g_per_cm3": 5.19, "formation_energy_eV_per_atom": -0.43, "band_gap_eV": 2.12, "least_direct_gap_eV": 2.12, "magnetic_order": "none"}, "structure": {"cell": {"a": 3.481, "c": 6.07}, "sites": [["Ca", "1a", 0, 0, 0], ["Zn", "2d", "1/3", "2/3", 0.3596], ["N", "2d", "1/3", "2/3", 0.7396]], "relaxed_in": "B3LYP", "starting_structure": "a calculated one from the Materials Project", "before_relaxation": {"space_group": "P-3m1", "cell": {"a": 3.446, "c": 5.99}, "sites": [["Ca", "1a", 0, 0, 0], ["Zn", "2d", "1/3", "2/3", 0.362], ["N", "2d", "1/3", "2/3", 0.7384]]}}, "notes_on_the_results": {"notes": ["Relaxed CaZn₂N₂: space group P-3m1, 5 atoms in the primitive cell, 12.74 Å³ per atom, 5.19 g/cm³", "Neighbours: Ca has 6 N at 2.56 Å and 6 Zn at 2.97 Å [CaN₆ octahedron, angles 86 to 94°]. Zn has 4 N (3 at 2.10 and 1 at 2.31 Å), 3 Zn at 2.63 Å and 3 Ca at 2.97 Å [ZnN₄ tetrahedron]. N has 4 Zn (3 at 2.10 and 1 at 2.31 Å) and 3 Ca at 2.56 Å. The shortest Ca–Ca distance is 3.48 Å.", "Formation energy: −0.430 eV per atom, from fcc Ca (space group Fm-3m), hcp Zn (space group P6_3/mmc) and N₂ molecules.", "Magnetism: no moments.", "r²SCAN had relaxed the crystal to 12.25 Å³ per atom.", "Band gap (B3LYP): 2.12 eV, direct, at Γ. On this structure r²SCAN's gap is 0.97 eV, and direct."]}, "run_times": {"this_calculation": ["r²SCAN single point, 4 runs (5 atoms): from 3 s (648 k-points) to 5 s (847 k-points) on 4 vCPUs (AMD EPYC), summing to 16 s.", "r²SCAN relaxation (5 atoms, 196 k-points, 5 steps): 7 s on 4 vCPUs (AMD EPYC).", "B3LYP relaxation (5 atoms, 144 k-points, 6 steps): 11 s on 16 vCPUs (AMD EPYC).", "r²SCAN single point with band energies, 2 runs (5 atoms, 375 k-points): 2 s (bands at 4 k-points) and 4 s (bands at 237 k-points) on 4 vCPUs (AMD EPYC).", "B3LYP single point (5 atoms, 288 k-points): 15 s on 16 vCPUs (Intel Xeon).", "Together these used 8.9 vCPU-minutes."]}}